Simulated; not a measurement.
{"property": "capture of carriers at a defect's level", "host": "β-Si₃N₄", "formula": "Si3N4", "space_group": "P6_3/m", "defect": "an interstitial Au", "symbol": "Au_i", "level": "(-2/-3)", "series": ["Capture at the levels of Au_i in β-Si₃N₄", "Capture at the (-2/-3) level of Au_i in β-Si₃N₄, alone and with a neighbouring defect", "Capture at the (-2/-3) level of interstitials in β-Si₃N₄", "Capture at the (-2/-3) level of interstitial Au, in several hosts"], "method": "Every value is calculated by DFT, and not measured, in our plane-wave PAW DFT code. Each is under its method's name: the screened hybrid HSE06; DD-r²SCAN, which is r²SCAN with a share of 1/ε∞ = 0.248 of unscreened exact exchange; the middle-range hybrid HISS; or plain r²SCAN, whose gap is too narrow. The cell has 168 sites, on r²SCAN's lattice, with one mean-value k-point and smooth cutoffs centred on 480 eV (HSE06 and HISS) and 510 eV (DD-r²SCAN and r²SCAN). Each charge's start came from a search of many sites, shapes and spins in r²SCAN and HSE06. HSE06 relaxed those starts. To find two states that a downhill path joins, one charge's structure is then given the other charge and relaxed. Each method relaxed both states at those spins, and followed each along the line through the minima, with closed shells kept unpolarised. Lower electronic states were searched for at both minima's structures, and not at the other points. The points take a looser SCF tolerance than the default, which moved a test's energy by under 0.2 meV. Where the carrier leaves its orbital on the defect, the difference of the two curves is extended as a straight line. Levels have Kumagai and Oba's correction (Phys. Rev. B 89, 195205), and count from that method's own band edges. The ions beyond the cell are added, as a second vibration that a point charge displaces, to the relaxation energies, Huang–Rhys factors, light, barriers and cross-sections. Cross-sections follow Alkauskas, Yan and Van de Walle (Phys. Rev. B 90, 075202), on each method's anharmonic curves. All take HSE06's electron–phonon coupling with the bands within 26 meV of the edge, uncorrected for the cell's charge, and a point charge's Sommerfeld factor at HSE06's harmonic mean mass. That analysis is by our own code. There is no spin–orbit coupling, dispersion term, vibrational entropy or narrowing of the gap by vibrations.", "lab_check": {"result": "This kind missed most of the marks that were set before it was compared with measurements. Only its levels passed. The figures are HSE06's, mostly for Si, Ge and GaN, and no gate oxide or silicon nitride was checked.", "levels": "Passed in HSE06 and DD-r²SCAN, and missed in the other two. 55 of 57 were found, and missed by 0.13 eV on average (10% of the gap), and by up to 0.67. DD-r²SCAN's missed by 0.13, HISS's by 0.18 and r²SCAN's by 0.28. Differences within a host missed by 0.14 eV, which is 90% of their mean size, though those over 0.2 eV had the right sign in 93% of pairs. The only three in oxides (Ga₂O₃ and ZnO) were all about 0.4 eV too shallow (34 to 71% of their depth). HSE06's gaps of GaN and AlN are 8% too narrow, and the other hybrids' 5 to 16% too wide. Oxides' gaps may be further off.", "relaxation_energies": "Missed. 20 were too large by 0.17 eV on average (53% of the measured mean), as an offset and not a factor, and the other hybrids' were larger still. In GaN about 0.07 eV of that comes from how the measured ones are defined. Changes within a host were good to 28%, and those over 0.1 eV had the right sign in 96% of pairs. Ten phonon energies were 37% too low, largely as they leave out the ions beyond the cell.", "light": "Missed. All 16 energies were too low, by 0.45 eV on average (17%; DD-r²SCAN's missed by 12% and HISS's by 11%) and by up to 1.3 in ZnO, though changes over 0.2 eV within a host all had the right sign. Ten widths in GaN were within 11% on average, but their order was unreliable.", "cross_sections": "Missed badly. 30 of 44 got a value. The 16 that release under three times their relaxation energy were off by a median factor of 10, and by up to 10⁵. The other 14 were off by a median factor of about 6,000, and by up to 10¹⁰ or more, nearly all too low, as were all 7 at attractive centres.", "barriers": "Missed. The cross-sections' own had a value for only 11, which missed by 0.02 eV on average, or as much as their size. Of the 16 classical barriers on the curves, 8 were under 0.1 eV, and the rest were 0.12 to 2.3 eV. So a high barrier or a small cross-section here doesn't show that the real capture is slow."}, "known_error": "A random sample, of 69 levels of 25 defects, was repeated in HSE06 in a cell about twice as large, at one k-point. In gaps over 2 eV the levels moved by 0.3% of the gap on average, the relaxation energies by 1.5% of their mean and the barriers by 5% of theirs. In narrower gaps those were 1.3%, 7% and 27%, the last mostly in a few cases. Cross-sections typically moved under twofold, but at worst by over 10⁵ (in Ge). By the later, fuller set of those repeats, about one in nine distances between the minima, and one in seven Huang–Rhys factors, moved by 10% or more. Searching 26 crossings in all coordinates changed their barriers by about 20% of their mean, and lowered 5 by over 0.1 eV. In a small cell, VASP's HSE06 repeated 172 sums of the two relaxation energies to 0.3% of their mean in the wider gaps, and to 0.5% in the narrower. In one more it ended in another electronic state, and was 55% higher. A barrier that rests on an extended curve is rough. Searching 47 defects again, with three times the random moves, found a state that was over 0.1 eV lower at 5 of their 154 stable charges (3%), all in oxides.", "definitions": "Q is the mass-weighted distance along the straight line from the higher charge's minimum (x = 0) to the lower's (x = 1). A charge's relaxation energy is its energy at the other's structure above its own minimum. Its phonon energy is from the cell's curvature along Q about that minimum, and its Huang–Rhys factor counts the phonons in its relaxation. A barrier on the curves is the least classical energy at which the two states meet, with the carrier at its band's edge. Tunnelling or a crossing off the line can make a real activation energy far lower, and a repulsive centre's field adds to it. Marcus's is (released − λ)²/4λ, for the mean relaxation energy λ, where the two are within twofold. A capture is inverted if it releases more than the final charge's relaxation energy. Light's energies are vertical ones, between the level and that band's edge. They're given where they lie in the gap and both charges keep the carrier on the defect, and don't show that it glows. A width is at half height, for a Gaussian. It takes one vibration along the line for all those in the cell, and so is narrower than they would give wherever soft and stiff ones both take part. A cross-section is for direct capture by many phonons alone, into one final structure, and is the coefficient over √(3kT/m), with the density-of-states mass. It leaves out capture through excited or hydrogen-like states, other vibrations, Auger capture and light, so a real one can be far larger. The carrier is taken to be in its band, though many oxides trap holes by themselves. A host's atom between the sites, with an empty site beside it, has sometimes just swung aside by about 1 Å, with its bonds whole. A small v is a vacancy.", "notes_with_values_in_HSE06_unless_they_name_another_method": ["Some of these results are doubtful; see the notes after them."], "band_gap_eV": {"HSE06": 5.77, "DD-r²SCAN": 6.95, "HISS": 6.62, "r²SCAN": 4.99}, "level_above_valence_band_eV": {"HSE06": 5.02, "DD-r²SCAN": 5.74, "HISS": 5.66, "r²SCAN": 4.46}, "distance_between_the_minima_u½Å": {"HSE06": 1.41, "DD-r²SCAN": 1.42, "HISS": 1.43, "r²SCAN": 1.42}, "longest_move_of_an_atom_Å": {"HSE06": 0.12, "DD-r²SCAN": 0.13, "HISS": 0.13, "r²SCAN": 0.13}, "part_of_each_relaxation_energy_from_ions_beyond_the_cell_eV": 0.21, "states": [{"charge": -2, "net_spin_μB": 1, "structure_in_HSE06": "One Au lies between the sites, with 5 Si at 2.54 to 2.97 Å and 7 N at 2.65 to 2.88 Å. Of the host's other atoms, these have drawn together: Si–N from 3.11 to 2.05 Å. Only an atom's twelve nearest neighbours are counted, and others may be as near as the last.", "relaxation_energy_eV": {"HSE06": 1.02, "DD-r²SCAN": 1.1, "HISS": 1.1, "r²SCAN": 1.04}, "phonon_energy_meV": {"HSE06": 57, "DD-r²SCAN": 60, "HISS": 59, "r²SCAN": 57}, "Huang_Rhys_factor": {"HSE06": 16.0, "DD-r²SCAN": 17.0, "HISS": 17.0, "r²SCAN": 16.0}}, {"charge": -3, "net_spin_μB": 0, "structure_in_HSE06": "One Au lies between the sites, with 5 Si at 2.58 to 2.92 Å and 7 N at 2.66 to 2.97 Å. Of the host's other atoms, these have drawn together: Si–Si from 2.91 to 2.26 Å and Si–N from 3.11 to 1.88 Å. Only an atom's twelve nearest neighbours are counted, and others may be as near as the last.", "relaxation_energy_eV": {"HSE06": 1.07, "DD-r²SCAN": 1.17, "HISS": 1.2, "r²SCAN": 1.07}, "phonon_energy_meV": {"HSE06": 65, "DD-r²SCAN": 69, "HISS": 70, "r²SCAN": 66}, "Huang_Rhys_factor": {"HSE06": 15.0, "DD-r²SCAN": 16.0, "HISS": 16.0, "r²SCAN": 15.0}}], "electron_capture": {"reaction": "Au_i(-2) + e⁻ → Au_i(-3)", "centre": "repulsive", "energy_released_eV": {"HSE06": 0.75, "DD-r²SCAN": 1.21, "HISS": 0.96, "r²SCAN": 0.53}, "barrier_on_the_curves_eV": {"HSE06": 0.03, "DD-r²SCAN": 0.0, "HISS": 0.01, "r²SCAN": 0.07}, "Marcus's_barrier_eV": {"HSE06": 0.02, "DD-r²SCAN": 0.0, "HISS": 0.01, "r²SCAN": 0.06}, "absorbed_light_that_frees_the_carrier_eV": {"HSE06": 1.77, "DD-r²SCAN": 2.31, "HISS": 2.06, "r²SCAN": 1.57}, "doubts_on_the_cross_section": "With the coupling at Au_i(-2) instead, HSE06 gives 1.4e-21 cm². A point charge overstates the repulsion of so heavy or weakly screened a carrier.", "direct_multiphonon_cross_section_at_300_K_cm²": {"HSE06": 6.5e-20, "DD-r²SCAN": 1.5e-19, "HISS": 9.6e-20, "r²SCAN": 1.5e-20}, "its_range_among_the_hybrids_in_decades": 0.4, "in_HSE06": {"coupling_eV_per_u½Å": 0.064, "coupling_taken_at": "Au_i(-3)", "Sommerfeld_factor_at_300_K": 1.1e-05, "coefficient_at_300_K_cm³_per_s": 9e-13, "cross_section_cm²": {"150 K": 2.1e-21, "450 K": 3.1e-19}, "its_activation_energy_near_300_K_eV": 0.11}}, "hole_capture": {"reaction": "Au_i(-3) + h⁺ → Au_i(-2)", "centre": "attractive", "energy_released_eV": {"HSE06": 5.02, "DD-r²SCAN": 5.74, "HISS": 5.66, "r²SCAN": 4.46}, "barrier_rests_on_an_extended_curve_in": "HSE06, DD-r²SCAN, HISS and r²SCAN", "barrier_on_the_curves_eV": {"HSE06": "over 2.5", "DD-r²SCAN": "over 2.5", "HISS": "over 2.5", "r²SCAN": "over 2.5"}, "Marcus's_barrier_eV": {"HSE06": "over 2.5", "DD-r²SCAN": "over 2.5", "HISS": "over 2.5", "r²SCAN": "over 2.5"}, "emitted_light_eV": {"HSE06": 4.0, "DD-r²SCAN": 4.64, "HISS": 4.56, "r²SCAN": 3.42}, "its_width_at_0_K_eV": {"HSE06": 0.62, "DD-r²SCAN": 0.65, "HISS": 0.64, "r²SCAN": 0.63}, "absorbed_light_that_frees_the_carrier_eV": {"DD-r²SCAN": 6.91}, "doubts_on_the_cross_section": "In HSE06 the capture releases over three times its relaxation energy, where one vibration gives far too little, and other routes usually take over. An attractive centre often captures much faster through its hydrogen-like states.", "direct_multiphonon_cross_section_at_300_K_cm²": {"HSE06": "under 1e-24", "DD-r²SCAN": "under 1e-24", "HISS": "under 1e-24", "r²SCAN": "under 1e-24"}, "in_HSE06": {"coupling_eV_per_u½Å": 0.01, "coupling_taken_at": "Au_i(-2)", "Sommerfeld_factor_at_300_K": 62.0}}, "agreement_between_methods": {"the_level_lies": {"in the gap's upper half": "HSE06, DD-r²SCAN, HISS and r²SCAN"}, "the_lower_barrier_on_the_curves_is": {"the electron's": "HSE06, DD-r²SCAN, HISS and r²SCAN"}, "the_electron's_capture_is": {"not inverted": "HSE06, HISS and r²SCAN", "inverted": "DD-r²SCAN"}, "the_hole's_capture_is": {"inverted": "HSE06, DD-r²SCAN, HISS and r²SCAN"}, "range_of_λ_among_the_hybrids_as_percent_of_its_mean": 10}, "atoms_in_HSE06": {"orbital_that_takes_the_carrier": "By Löwdin's projections at x = 0.5 and one k-point, which can make like atoms differ, it has 21% on Si1 (mostly p), 20% on Si2 (mostly p), 16% on Au1 (mostly s) and 12% on N1 (mostly p), and 3% on the half of the atoms that is furthest from the defect.", "bonds_and_near_distances_that_change_most_Å_from_-2_to_-3": ["Si2–Si1 2.475 → 2.259", "Si3–N1 2.048 → 1.880", "Si2–N3 1.840 → 1.931", "N2–Si1 1.840 → 1.930", "Si1–N1 1.886 → 1.956", "Si2–N1 1.884 → 1.947"], "columns": "atom | place at x = 0, in Å from the defect's middle | move to x = 1, in Å | moments at x = 0 and 1, in μB", "nearest_atoms": ["Au1 | 0.00 0.00 0.00 | -0.02 -0.01 0.00 | 0.10 0.00", "Si1 | 2.00 1.28 1.24 | 0.05 -0.04 -0.11 | 0.20 0.00", "Si2 | 2.00 1.28 -1.24 | 0.05 -0.04 0.11 | 0.20 0.00", "N1 | 1.32 2.53 0.00 | -0.03 0.12 0.00 | 0.12 0.00", "N2 | 1.17 1.71 2.82 | 0.01 -0.01 -0.03 | 0.00 0.00", "N3 | 1.17 1.71 -2.83 | 0.01 -0.01 0.03 | 0.00 0.00", "Si3 | 1.37 4.58 -0.01 | -0.03 -0.05 0.00 | 0.01 0.00"]}, "curves_in_HSE06": {"columns": "x | Q in u½Å | the cell's energy in eV above its own minimum, of Au_i(-2) | of Au_i(-3). Brackets mark a point that the curve leaves out, as one charge's electrons are changing their state there or before it, and a dash one that wasn't obtained.", "points": ["-3.83 | -5.40 | (7.448) | –", "-1.42 | -2.00 | (1.276) | (3.187)", "-0.89 | -1.26 | 0.582 | (2.507)", "-0.42 | -0.59 | 0.134 | 1.603", "0.00 | 0.00 | 0.000 | 0.865", "0.25 | 0.35 | 0.049 | 0.509", "0.50 | 0.71 | 0.199 | 0.236", "0.75 | 1.06 | 0.452 | 0.061", "1.00 | 1.41 | 0.809 | 0.000", "1.38 | 1.95 | 1.557 | 0.158", "1.74 | 2.45 | 2.485 | 0.621", "2.08 | 2.94 | (3.653) | 1.423", "2.43 | 3.43 | (5.157) | 2.628"]}, "host_crystal": {"primitive_cell_Å": ["0.0000 0.0000 -2.9061", "3.8027 -6.5865 0.0000", "-7.6055 0.0000 0.0000"], "supercell_matrix": [[0, 2, 1], [0, 1, -1], [-4, -1, 0]], "nearest_image_Å": 13.2, "means_over_directions_in_r²SCAN": {"optical_permittivity": 4.02, "static_permittivity": 7.75, "mean_longitudinal_optical_phonon_meV": 130}, "masses_of_one_band_and_valley_in_HSE06": {"electron": {"density_of_states": 0.71, "harmonic_mean": 0.47}, "hole": {"density_of_states": 1.0, "harmonic_mean": 0.96}}}, "notes_on_the_results": {"notes_with_values_in_HSE06_unless_they_name_another_method": ["Au_i(-2) is never the lowest charge (a negative U), by at least 0.39 eV: -1 and -3 are equal at 5.41 eV from the valence band's edge."]}, "run_times": ["HSE06 relaxation and search for lower electronic states in our DFT code, 3 runs (169 atoms): 20 to 22 s each on one H100.", "HSE06 in our DFT code: both charges' relaxations, the points of both curves, and the searches for lower electronic states (169 atoms): 145 s on one H100.", "HSE06 relaxation of the perfect supercell, and band edges in the primitive cell, in our DFT code (168 atoms): 27 s on one H200.", "HSE06 electron–phonon couplings with the band edges in our DFT code (169 atoms): 108 s on one H100.", "DD-r²SCAN in our DFT code: both charges' relaxations, the points of both curves, and the searches for lower electronic states (169 atoms): 170 s on one H100.", "DD-r²SCAN relaxation of the perfect supercell, and band edges in the primitive cell, in our DFT code (168 atoms): 17 s on one H200.", "HISS in our DFT code: both charges' relaxations, the points of both curves, and the searches for lower electronic states (169 atoms): 185 s on one H100.", "HISS relaxation of the perfect supercell, and band edges in the primitive cell, in our DFT code (168 atoms): 37 s on one H200.", "r²SCAN in our DFT code: both charges' relaxations, the points of both curves, and the searches for lower electronic states (169 atoms): 1,005 s on 32 vCPUs (AMD EPYC 9755).", "r²SCAN relaxation of the perfect supercell, and band edges in the primitive cell, in our DFT code (168 atoms): 12 s on 32 vCPUs (AMD EPYC)."]}